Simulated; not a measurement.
{"formula": "Ba2LuS3Br", "space_group": "P4/nmm", "property": "Bader charges", "method": {"name": "r²SCAN+rVV10, with Bader's analysis of the density", "program": "our DFT code", "known_error": "In our tests on over 100 crystals, our DFT code's and VASP's mean charges of an element differed by 0.01 e in the median, and by about 0.3 e at most, in perchlorates, where our DFT code's match a calculation with all the electrons."}, "notes": ["A Bader charge is not an oxidation state: in a salt it's usually smaller, and in an alloy it also counts how the atoms share the space.", "Our own script averages the atoms' charges, and gives any maximum of the density on a bond between two like atoms of a non-metal or metalloid to those atoms.", "The remaining notes are on the crystal's structure and ground state.", "The gap in r²SCAN+rVV10 is typically 20 to 30% too narrow, by our tests."], "values": {"mean_charges_e": {"Ba": 1.53, "Lu": 1.92, "S": -1.39, "Br": -0.82}, "mean_basin_volumes_Å3": {"Ba": 28.4, "Lu": 13.4, "S": 32.2, "Br": 42.0}}, "structure": {"origin_choice": 2, "cell": {"a": 5.045, "c": 16.414}, "sites": [["Ba", "2c", 0.25, 0.25, 0.109], ["Ba", "2c", 0.25, 0.25, 0.371], ["Lu", "2c", 0.25, 0.25, 0.7707], ["S", "2c", 0.25, 0.25, 0.9232], ["S", "4f", 0.75, 0.25, 0.255], ["Br", "2c", 0.25, 0.25, 0.571]], "relaxed_in": "r²SCAN+rVV10", "starting_structure": "a calculated one, made by putting other elements into a structure from the Materials Project or the Crystallography Open Database and relaxing it with the learned potential PET-OMat"}, "ground_state": {"method": "r²SCAN+rVV10", "program": "our DFT code", "energy_above_hull_meV_per_atom": 35, "magnetic_order": "none"}, "run_times": {"this_property": ["Our DFT code, r²SCAN+rVV10 single point with Bader charges (14 atoms, 128 k-points): 53 s on 4 vCPUs (Intel Xeon)."]}}